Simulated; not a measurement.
{"formula": "La7Ag", "space_group": "Fm-3m", "property": "electric field gradients and quadrupole couplings", "method": {"name": "r²SCAN", "program": "dft", "known_error": "In our tests on 74 crystals, 83 quadrupole couplings of various elements lay typically 10% from the measured ones, and within 25% four times in five, though small ones can be far off."}, "notes": ["The gradients are for atoms at rest. Vzz is the tensor's principal value of largest size. A coupling is the size of eQVzz/h, for the isotope's tabulated quadrupole moment Q (Stone, IAEA, INDC(NDS)-0833, 2021). A site's number counts its element's sites in the structure's order."], "values": {"sites": {"La1": {"Vzz_1e21_V_per_m2": 0.0}, "La2": {"Vzz_1e21_V_per_m2": -9.47, "asymmetry": 0.06, "Vzz_axis": "along ⟨110⟩ (towards a neighbouring Ag)", "isotope": "139La", "quadrupole_coupling_size_MHz": 47.2, "highest_NQR_line_MHz": 10.1}, "Ag": {"Vzz_1e21_V_per_m2": 0.0}}}, "structure": {"cell": {"a": 10.241}, "sites": [["La", "4a", 0, 0, 0], ["La", "24d", 0, 0.25, 0.25], ["Ag", "4b", 0.5, 0.5, 0.5]], "relaxed_in": "r²SCAN", "starting_structure": "a calculated one from the Alexandria database"}, "ground_state": {"method": "r²SCAN", "program": "dft", "energy_above_hull_meV_per_atom": 79, "magnetic_order": "none"}, "run_times": {"this_property": ["r²SCAN single point with electric field gradients, 2 runs (8 atoms): 16 s (9×9×9 k-mesh) and 37 s (12×12×12 k-mesh) on 4 vCPUs (Intel Xeon)."]}}